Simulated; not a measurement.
{"series": "surface segregation, as the crystal changes (dopant: Al; face: (001)-2×1; cover: none; strain: strained by −3.0% in its plane)", "what_changes": "the crystal", "about": "These values are gathered from the members' own records, and the series may have further members that aren't given here. A pair of members is compared in the methods that have both. The methods disagree on it if two put it in opposite orders, each by more than any stated margin, and it's otherwise too close to tell if one is within that margin. Signs are counted likewise. A percentage is null where the mean size is within the margin. Agreement between methods doesn't show that they're right.", "quantities": [{"quantity": "the segregation energy from a deep layer to the lowest site in the outermost layer of the atoms that it replaces, with any cover left in place, in eV", "methods_and_checks": ["Plane-wave PAW DFT on slabs in the DFT code, with no zero-point terms. The structures were relaxed with r²SCAN+rVV10, and any other method is a single point on those. This sort of step missed our check against measurements. Against 6 measured segregation enthalpies on Si(001) and Ge(001), r²SCAN+rVV10 was off by 0.29 eV on average (53% of their mean size), and too low in 4. On the same structures the error was 0.30 eV (53%) in HSE06-D3(BJ), 0.26 eV (47%) in rev-vdW-DF2, 0.28 eV (51%) in RPBE. Of 9 differences over 0.3 eV between those cases, r²SCAN+rVV10 had the right sign in 8, and was off by 0.39 eV (72%) on average. The references are all one laboratory's, from growth that may not have reached equilibrium, and no compound was checked. RPBE has no dispersion term, so can put a state that dispersion binds, as it does a large adsorbed molecule, far too high. The methods' agreement is therefore also counted without it. "], "members": [{"member": "Ge, in a cell of four dimers", "r²SCAN+rVV10": -0.33, "HSE06-D3(BJ)": -0.37, "rev-vdW-DF2": -0.21, "RPBE": -0.25}, {"member": "Si", "note": "Its own record lists a doubt. The program warned of one of its states in HSE06-D3(BJ).", "r²SCAN+rVV10": -1.15, "HSE06-D3(BJ)": -1.33, "rev-vdW-DF2": -0.89, "RPBE": -0.82}], "agreement": {"margin": 0.03, "all methods but RPBE": {"on_each_member's_sign": {"agree": 2, "disagree": 0}, "on_each_pair's_order": {"agree": 1, "disagree": 0}}, "all methods": {"on_each_member's_sign": {"agree": 2, "disagree": 0}, "on_each_pair's_order": {"agree": 1, "disagree": 0}}, "HSE06-D3(BJ) against r²SCAN+rVV10": {"on_each_member's_sign": {"agree": 2, "disagree": 0}, "on_each_pair's_order": {"agree": 1, "disagree": 0}, "mean_difference": -0.11, "mean_absolute_difference_as_percent_of_the_mean_size": 14.9, "mean_absolute_difference_in_changes_between_members_as_percent_of_their_mean_size": 17.1}, "rev-vdW-DF2 against r²SCAN+rVV10": {"on_each_member's_sign": {"agree": 2, "disagree": 0}, "on_each_pair's_order": {"agree": 1, "disagree": 0}, "mean_difference": 0.19, "mean_absolute_difference_as_percent_of_the_mean_size": 25.7, "mean_absolute_difference_in_changes_between_members_as_percent_of_their_mean_size": 17.1}, "RPBE against r²SCAN+rVV10": {"on_each_member's_sign": {"agree": 2, "disagree": 0}, "on_each_pair's_order": {"agree": 1, "disagree": 0}, "mean_difference": 0.205, "mean_absolute_difference_as_percent_of_the_mean_size": 27.7, "mean_absolute_difference_in_changes_between_members_as_percent_of_their_mean_size": 30.5}}}, {"quantity": "the segregation energy from a deep layer to the lowest site in the second outermost layer of the atoms that it replaces, with any cover left in place, in eV", "methods_and_checks": ["Plane-wave PAW DFT on slabs in the DFT code, with no zero-point terms. The structures were relaxed with r²SCAN+rVV10, and any other method is a single point on those. This sort of step missed our check against measurements. Against 6 measured segregation enthalpies on Si(001) and Ge(001), r²SCAN+rVV10 was off by 0.29 eV on average (53% of their mean size), and too low in 4. On the same structures the error was 0.30 eV (53%) in HSE06-D3(BJ), 0.26 eV (47%) in rev-vdW-DF2, 0.28 eV (51%) in RPBE. Of 9 differences over 0.3 eV between those cases, r²SCAN+rVV10 had the right sign in 8, and was off by 0.39 eV (72%) on average. The references are all one laboratory's, from growth that may not have reached equilibrium, and no compound was checked. RPBE has no dispersion term, so can put a state that dispersion binds, as it does a large adsorbed molecule, far too high. The methods' agreement is therefore also counted without it. "], "members": [{"member": "Ge, in a cell of four dimers", "r²SCAN+rVV10": -0.07, "HSE06-D3(BJ)": -0.06, "rev-vdW-DF2": -0.02, "RPBE": -0.05}, {"member": "Si", "note": "Its own record lists a doubt. The program warned of one of its states in HSE06-D3(BJ).", "r²SCAN+rVV10": -0.64, "HSE06-D3(BJ)": -0.76, "rev-vdW-DF2": -0.45, "RPBE": -0.41}], "agreement": {"margin": 0.03, "all methods but RPBE": {"on_each_member's_sign": {"agree": 1, "disagree": 0, "too_close_to_tell": 1}, "on_each_pair's_order": {"agree": 1, "disagree": 0}}, "all methods": {"on_each_member's_sign": {"agree": 1, "disagree": 0, "too_close_to_tell": 1}, "on_each_pair's_order": {"agree": 1, "disagree": 0}}, "HSE06-D3(BJ) against r²SCAN+rVV10": {"on_each_member's_sign": {"agree": 2, "disagree": 0}, "on_each_pair's_order": {"agree": 1, "disagree": 0}, "mean_difference": -0.055, "mean_absolute_difference_as_percent_of_the_mean_size": 18.3, "mean_absolute_difference_in_changes_between_members_as_percent_of_their_mean_size": 22.8}, "rev-vdW-DF2 against r²SCAN+rVV10": {"on_each_member's_sign": {"agree": 1, "disagree": 0, "too_close_to_tell": 1}, "on_each_pair's_order": {"agree": 1, "disagree": 0}, "mean_difference": 0.12, "mean_absolute_difference_as_percent_of_the_mean_size": 33.8, "mean_absolute_difference_in_changes_between_members_as_percent_of_their_mean_size": 24.6}, "RPBE against r²SCAN+rVV10": {"on_each_member's_sign": {"agree": 2, "disagree": 0}, "on_each_pair's_order": {"agree": 1, "disagree": 0}, "mean_difference": 0.125, "mean_absolute_difference_as_percent_of_the_mean_size": 35.2, "mean_absolute_difference_in_changes_between_members_as_percent_of_their_mean_size": 36.8}}}]}